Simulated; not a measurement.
{"material": "Au(001) on CaO(110) (rock salt structure)", "family": "metal films on oxides and halides", "design": {"metal": "Au(001)", "substrate": "CaO(110)"}, "interface": "Au(001) on CaO(110) (rock salt structure)", "metal_structure": "fcc", "model": "A clean film on a clean face, at 0 K. It is strained to a common cell with at least six of its atoms to a layer, and never to a smaller one or a multiple of that, even where the two lattices match, so it usually meets the face at many different sites. The work of adhesion is the work to part them, or twice the metal's surface energy if that is less. The contact angle follows from it by the Young–Dupré equation.", "method": "r²SCAN+rVV10 with PAW at 450 eV, in the DFT code. The learned potential PET-MAD searched for the face's reconstruction and the film's placing, and DFT relaxed the lowest that it found, with the ceramic's lower half held and the film's outer layers rigid. There is no dipole correction. Each material's crystal and surface energy, and an insulator's band edges, were calculated once beforehand, and aren't among this design's timed runs.", "check_against_measurements": {"summary": "The work of adhesion was compared with published wetting, mostly read at second hand (Harding 1970, Ogino 1973, Li 1992, Gladkikh 2015, and others). Nearly all is of liquid drops, whose works were divided by 0.78, the median ratio of the liquids' measured tensions to the calculated surface energies. On 46 pairs, changes were 0.73 J/m² off, against 0.84 for predicting none, but changes of substrate alone were no better than predicting none, and Fe, Co and Ni on silica came out about 1 J/m² too low. So the least change is supported only for a change of metal. A single contact angle, fitted to all pairs, does better, at 0.60. Pairs that reacted in the laboratory were left out, though some are allowed here, such as Ti on MgO. The angle was not scored, and the height and the barrier are unchecked. Three pairs that were found later, on Y₂O₃ and BaTiO₃, were missed by 0.4 to 0.6 J/m², and leave those figures nearly as they are. Only 16 of the listed crystals were compared, so the rest are unchecked, as are films of Sb, Bi and compounds.", "properties": {"work of adhesion": {"bar": "missed, with an error in a change of 0.73 J/m² where at most 0.45 was allowed, and 73% of signs right where 80% were needed", "least_change_taken_as_resolved": "0.8 J/m²"}}, "failed": {"a work of adhesion's change between two substrates": "an error in a change of 0.68 J/m², against a bar of 0.45 and 0.60 for predicting no change"}}, "caution": "Some of these results are doubtful; see the notes after them.", "work_of_adhesion_J_per_m2": 1.45, "work_to_part_J_per_m2": 1.45, "work_to_part_before_sides_relax_J_per_m2": 1.73, "work_to_part_by_PET_MAD_J_per_m2": 1.02, "given_back_as_sides_relax_J_per_m2": {"film": 0.25, "ceramic": 0.03}, "contact_angle_degrees": 88, "metal_surface_energy_J_per_m2": 1.39, "ceramic_surface_energy_mean_of_both_faces_J_per_m2": 1.89, "first_layer_above_highest_ceramic_atom_angstrom": 2.31, "first_layer_to_nearest_ceramic_atom": {"Au–Ca": {"least_angstrom": 2.94, "mean_angstrom": 3.1, "film_atoms": 6, "film_atoms_near_the_least": 6, "near_means_within_angstrom": 0.35}, "Au–O": {"least_angstrom": 2.18, "mean_angstrom": 3.03, "film_atoms": 6, "film_atoms_near_the_least": 3, "near_means_within_angstrom": 0.35}}, "in_the_top_angstrom_of_a_cell_of_the_bare_face": "1 Ca and 1 O", "area_angstrom2": 48.5, "film_principal_strains": [0.0095, -0.0482], "angle_as_laid_between_film_shortest_in_plane_bond_and_face_shortest_repeat_degrees": 35.3, "k_mesh": [4, 3, 1], "electron_barrier_with_HSE06_edges_eV": 2.76, "ceramic_HSE06_gap_on_its_mesh_eV": 5.31, "barrier_range_over_the_middle_atoms_eV": 0.62, "barrier_definition": "The bulk's HSE06 conduction edge, lined up on the electrostatic potential at the slab's middle atoms, less the slab's r²SCAN+rVV10 Fermi level. The range is the span of those atoms' line-ups. That span is between single sites of a thin, relaxed slab, and isn't the mean's error. In 173 test designs the innermost atoms alone moved the mean by at most about 0.25 eV.", "bulk_HSE06_and_r2SCAN_edges_seconds_on_16_CPUs": 8, "structure_relaxed_by_PET_MAD": {"cell_angstrom": [[3.38, 4.78, 0.0], [-6.76, 4.78, 0.0], [0.0, 0.0, 26.542]], "elements": ["Ca", "Ca", "Ca", "O", "O", "O", "Ca", "Ca", "Ca", "O", "O", "O", "Ca", "Ca", "Ca", "O", "O", "O", "Ca", "Ca", "Ca", "O", "O", "O", "Ca", "Ca", "Ca", "O", "O", "O", "Au", "Au", "Au", "Au", "Au", "Au", "Au", "Au", "Au", "Au", "Au", "Au", "Au", "Au", "Au", "Au", "Au", "Au", "Au", "Au", "Au", "Au", "Au", "Au"], "positions_angstrom": [[-1.693, 7.17, 5.5], [1.687, 2.391, 5.5], [-1.693, 2.391, 5.5], [-1.689, 4.779, 5.531], [-5.069, 4.779, 5.531], [1.691, 4.779, 5.531], [-3.379, 4.778, 7.042], [-3.379, 9.558, 7.042], [0.001, 4.778, 7.042], [-3.38, 7.17, 7.043], [-0.001, 2.39, 7.043], [-0.001, 7.17, 7.043], [-1.69, 7.17, 8.796], [1.69, 2.39, 8.796], [-1.69, 2.39, 8.796], [-1.69, 4.78, 8.796], [-5.07, 4.78, 8.796], [1.69, 4.78, 8.796], [-3.375, 4.775, 10.496], [-6.761, 4.792, 10.5], [-0.0, 4.779, 10.511], [-3.378, 7.175, 10.496], [-0.003, 2.4, 10.512], [0.001, 7.166, 10.509], [-1.685, 7.148, 12.109], [1.691, 2.414, 12.124], [-1.69, 2.394, 12.181], [-1.706, 4.758, 12.07], [-5.066, 4.799, 12.041], [1.697, 4.805, 12.071], [-1.915, 4.705, 14.397], [0.132, 2.554, 14.773], [-5.016, 4.801, 14.254], [-0.178, 6.973, 14.769], [1.848, 4.868, 14.373], [-3.331, 7.252, 14.587], [-2.212, 6.321, 16.897], [0.011, 4.748, 16.669], [2.07, 2.956, 16.911], [-3.966, 4.093, 16.762], [-1.733, 2.381, 16.884], [0.321, 0.495, 16.677], [-2.039, 4.301, 18.992], [0.214, 2.708, 18.992], [-4.292, 5.895, 18.992], [-0.349, 6.691, 18.992], [1.904, 5.098, 18.992], [-2.602, 8.284, 18.992], [-2.321, 6.293, 21.042], [-0.068, 4.7, 21.042], [2.186, 3.106, 21.042], [-4.011, 3.903, 21.042], [-1.758, 2.31, 21.042], [0.496, 0.717, 21.042]]}, "structure_relaxed_by_DFT": {"cell_angstrom": [[3.38, 4.78, 0.0], [-6.76, 4.78, 0.0], [0.0, 0.0, 26.542]], "elements": ["Ca", "Ca", "Ca", "O", "O", "O", "Ca", "Ca", "Ca", "O", "O", "O", "Ca", "Ca", "Ca", "O", "O", "O", "Ca", "Ca", "Ca", "O", "O", "O", "Ca", "Ca", "Ca", "O", "O", "O", "Au", "Au", "Au", "Au", "Au", "Au", "Au", "Au", "Au", "Au", "Au", "Au", "Au", "Au", "Au", "Au", "Au", "Au", "Au", "Au", "Au", "Au", "Au", "Au"], "positions_angstrom": [[-1.693, 7.17, 5.5], [1.687, 2.391, 5.5], [-1.693, 2.391, 5.5], [-1.689, 4.779, 5.531], [-5.069, 4.779, 5.531], [1.691, 4.779, 5.531], [-3.379, 4.778, 7.042], [-3.379, 9.558, 7.042], [0.001, 4.778, 7.042], [-3.38, 7.17, 7.043], [-0.001, 2.39, 7.043], [-0.001, 7.17, 7.043], [-1.69, 7.17, 8.796], [1.69, 2.39, 8.796], [-1.69, 2.39, 8.796], [-1.69, 4.78, 8.796], [-5.07, 4.78, 8.796], [1.69, 4.78, 8.796], [-3.376, 4.775, 10.477], [-6.764, 4.792, 10.482], [-0.002, 4.78, 10.498], [-3.379, 7.175, 10.495], [-0.004, 2.4, 10.512], [0.002, 7.165, 10.508], [-1.684, 7.143, 12.074], [1.685, 2.418, 12.09], [-1.693, 2.401, 12.152], [-1.706, 4.757, 12.051], [-5.065, 4.799, 12.009], [1.697, 4.807, 12.05], [-1.947, 4.719, 14.364], [0.118, 2.53, 14.706], [-5.006, 4.809, 14.192], [-0.184, 6.97, 14.703], [1.821, 4.852, 14.326], [-3.326, 7.282, 14.508], [-2.203, 6.341, 16.804], [-0.0, 4.734, 16.572], [2.051, 2.934, 16.806], [-3.937, 4.111, 16.664], [-1.732, 2.356, 16.793], [0.312, 0.45, 16.578], [-2.037, 4.294, 18.842], [0.216, 2.7, 18.842], [-4.29, 5.887, 18.842], [-0.347, 6.683, 18.842], [1.906, 5.09, 18.842], [-2.6, 8.277, 18.842], [-2.319, 6.285, 20.892], [-0.066, 4.692, 20.892], [2.188, 3.099, 20.892], [-4.009, 3.895, 20.892], [-1.756, 2.302, 20.892], [0.498, 0.709, 20.892]]}, "notes_on_the_results": {"warnings": ["The first layer's atoms have moved sideways against one another by 0.7 Å in rms, so that layer has turned or rearranged under the rest of the film, and the results are for that structure. In PET-MAD this placing takes 1.02 J/m² to part, against a median of 1.02 for all 16."]}, "run_times": ["search of a film's placings with PET-MAD (54 atoms): 54 s on 16 vCPUs (AMD EPYC).", "r²SCAN+rVV10 relaxation of a slab, 5 runs (24 to 54 atoms): 17 to 675 s each on 16 vCPUs (AMD EPYC, Intel Xeon).", "r²SCAN+rVV10 levels of a slab (54 atoms): 136 s on 16 vCPUs (Intel Xeon)."]}